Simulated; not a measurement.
{"title": "Electromigration barriers: the Y vacancy on YSi(010)", "crystal": {"formula": "YSi", "structure": "CrB type", "space group": "Cmcm (63)", "r²SCAN conventional cell's edges in Å, and its angles": [4.285, 10.562, 3.841, 90.0, 90.0, 90.0]}, "face": "An ideal cut, bare and relaxed, with no search for a reconstruction or segregation. It has Y outermost. Of this plane's 4 ideal cuts it's the lowest in r²SCAN, at the exact composition. Of the 5 densest lattice planes that were compared, this has the lowest r²SCAN surface energy, as the mean of a cut's two sides. Those cuts are all between whole layers. A face with only part of its top layer wasn't among them, and can be lower.", "method": "Plane-wave PAW DFT, in a periodic slab of 64 atoms, 8.1 Å thick, with its lowest layers held, about 15 Å of vacuum and a dipole correction, at the perfect crystal's lattice at 0 K, with no spin–orbit coupling or zero-point energy. The learned potential PET-MAD proposed the starting structures, and gives none of the values. Structures and vibrations are r²SCAN's, without spin, with 0.25 eV of Gaussian smearing and k-points about 0.20 Å⁻¹ apart. Energies are single points on an interpolated mesh that is twice as fine, extrapolated from 0.15 eV of smearing to none, each with a search for lower electronic and magnetic states at 0.41 Å⁻¹. PBEsol and RPBE take those structures, scaled to their own volumes of the crystal. The smooth cutoff's middle is 360 eV in r²SCAN and 360 eV in the others.", "lab_check": "This method missed its lab check. The main method differed from 11 measured barriers of a metal's own adatom, on faces of Al, Cu, Ir, Rh and W, by 22% on average (9 too high), and gave no value for 1 more. Our limit for passing is 20%. Vacancies, formation energies and compounds' faces are unchecked.", "our_tests": "In r²SCAN, on pure metals, larger slabs moved 47 defects' easiest barriers on average by 5% of their mean size (0.29 eV at most, and 8 by over 10%), their formation energies by 10% (0.22 eV, and 22), and 39 activation energies by 4% (0.28 eV, and 7). Denser k-points moved barriers and activation energies by under 1% on average, and δD's prefactor by up to twofold. Compounds' faces weren't tested so. A search can miss a lower form or route. ", "about": "As this defect travels it carries 1 Y atom the other way. A migration barrier is the highest saddle of the lowest route found on which the defect advances without end, over the lowest form that has the same atoms, which needn't lie on that route. How much it carries depends on its number too, so the activation energy adds its formation energy, with atoms taken from or given to the bulk. That is an effective energy at 300 °C, with the chemical potentials that the bulk's single defects set at the exact composition. δD is its number per area in equilibrium, with its vibrations' entropy, times its diffusion coefficient and an atom's volume, on a terrace with no steps or thermal expansion. Neither δD nor the activation energy is given where it forms for under 0.15 eV in this slab, since a face with so cheap a defect wouldn't stay as it was cut. Rates are from classical harmonic transition-state theory, with the forms in equilibrium with each other, and are poor for barriers under about 0.15 eV. All methods use r²SCAN's vibrations of all the free atoms, in which any mode under 0.6 THz counts as that, but for a saddle's unstable one. Diffusion is that of a walk on the listed hops. A hop with no prefactor of its own takes that of r²SCAN's limiting one, and a form with no vibrations of its own takes the entropy of r²SCAN's lowest. The walk's count of parallel paths can be threefold off. The temperatures stand for a working chip, an accelerated test and the hottest step in making its wiring, at zero pressure. The current's force isn't calculated here. Lengths are in Å, volumes in Å³, charges in e and moments in μB. Bader charges are rough, and are left out where the program found their basins unstable.", "search": {"about": "The potential tried hops of near atoms of either element into an empty site, and of two in a chain where one alone fell back. The defect had to stay within about 5 Å across, with at most three further misplaced atoms or empty sites, and no deeper than 1.6 Å. That width left out its displaced neighbours. A second search, from another seed, went on from the first. It sought no saddle over 7 eV. r²SCAN screened the likely hops by single points, and refined the lowest routes by climbing-image elastic bands.", "on the potential": {"forms": 7, "elastic bands": 23}, "in r²SCAN": {"single points": 3, "relaxations": 1, "elastic bands": 2}}, "effective formation energy of its lowest form, eV": {"r²SCAN": 0.6}, "supercell": [[7.6815, -8.57, 0.0], [7.6815, 8.57, 0.0], [0.0, 0.0, 23.0]], "top layers of the clean face, in r²SCAN": {"Si": {"mean Bader charge": -1.47}, "Y": {"mean Bader charge": 1.49}}, "forms, with energies over each method's lowest": [{"form": 1, "energy, eV": {"r²SCAN": 0.0, "PBEsol": 0.0, "RPBE": 0.0}, "in r²SCAN": {"parts": [{"part": "Y vacancy", "site's depth under the top": 0.0, "neighbours": {"Si": "4 at 2.95, 2 at 3.05", "Y": "2 at 3.39"}, "neighbours in the perfect cell": {"Si": "4 at 2.94, 2 at 3.07", "Y": "2 at 3.46"}, "neighbours' mean Bader charges": {"Si": -1.25, "Y": 1.53}}], "structure": {"elements, in order": "Si8Y8Si24Y23", "positions": [[0.9602, 0.0, 7.1848], [4.8009, -4.285, 7.1848], [4.8009, 0.0, 7.1848], [4.8009, 4.285, 7.1848], [8.6416, -4.285, 7.1848], [8.6416, 0.0, 7.1848], [8.6416, 4.285, 7.1848], [12.4824, 0.0, 7.1848], [2.8805, 2.1425, 6.5], [6.7213, -2.1425, 6.5], [6.7213, 2.1425, 6.5], [6.7213, 6.4275, 6.5], [10.562, -2.1425, 6.5], [10.562, 2.1425, 6.5], [2.8805, -2.1425, 6.5], [6.7213, -6.4275, 6.5], [2.8791, -0.0001, 8.7698], [8.6416, -6.4048, 12.4804], [2.8941, 2.1351, 13.9989], [6.7239, -4.2863, 8.7508], [4.7878, -2.1554, 12.4296], [6.7137, -2.1377, 14.0371], [6.7178, 0.0, 8.7522], [4.7879, 2.1561, 12.4296], [6.7139, 2.1381, 14.0372], [6.7239, 4.2862, 8.7508], [12.4955, -2.1554, 12.4295], [6.7077, 6.4354, 13.999], [10.5594, -4.2863, 8.7508], [8.6416, -2.1331, 12.4221], [10.5695, -2.1376, 14.0371], [10.5655, 0.0, 8.7522], [8.6415, 2.1335, 12.422], [10.5694, 2.1381, 14.0371], [10.5594, 4.2861, 8.7508], [8.6415, 6.4059, 12.4803], [2.894, -2.1344, 13.9987], [14.4041, -0.0001, 8.7697], [12.4953, 2.1562, 12.4295], [6.7075, -6.4347, 13.999], [8.6416, -6.43, 9.4439], [2.8552, 0.0005, 11.8153], [4.7975, -2.1393, 9.4207], [6.7272, -4.2769, 11.7333], [4.8008, -4.2847, 14.606], [4.7975, 2.1392, 9.4206], [6.7217, 0.0002, 11.747], [4.7782, 0.0003, 14.6301], [12.4858, -2.1392, 9.4206], [6.7273, 4.2774, 11.733], [4.8011, 4.2852, 14.606], [8.6416, -2.1368, 9.4186], [10.5559, -4.277, 11.7332], [8.6417, -4.2459, 14.6127], [8.6416, 2.1369, 9.4187], [10.5612, 0.0002, 11.7469], [8.6417, 0.0001, 14.6187], [8.6416, 6.4299, 9.4439], [10.5558, 4.2775, 11.7331], [8.6416, 4.2467, 14.6124], [12.4858, 2.1392, 9.4206], [14.4278, 0.0005, 11.8151], [12.5052, 0.0004, 14.63]]}}}], "hops, with energies likewise": [{"hop": 1, "from form": 1, "to form": 1, "moves": ["Y goes 3.8 Å, from Y's site to Y's site"], "saddle, eV": {"r²SCAN": 2.64, "PBEsol": 2.79, "RPBE": 2.53}, "r²SCAN Vineyard prefactor from form 1, THz": 18.0}, {"hop": 2, "from form": 1, "to form": 1, "moves": ["Y goes 4.36 Å, from Y's site to Y's site"], "saddle, eV": {"r²SCAN": 2.71, "PBEsol": 2.87, "RPBE": 2.62}, "r²SCAN Vineyard prefactor from form 1, THz": 20.0}], "directions": {"along [001]": {"the hops in one period of r²SCAN's route, each in some orientation and sense": [1], "limiting hop": {"r²SCAN": 1, "PBEsol": 1, "RPBE": 1}, "migration barrier, eV": {"r²SCAN": 2.64, "PBEsol": 2.79, "RPBE": 2.53, "spread": "0.26 eV, or 10% of their mean size"}, "activation energy, with its formation, eV": {"r²SCAN": 3.24, "PBEsol": 3.54, "RPBE": 3.07, "spread": "0.48 eV, or 14% of their mean size"}, "rates": {"r²SCAN unstable mode, i THz": 2.5, "r²SCAN Vineyard prefactor from form 1, in the fixed cell, THz": 18.0, "log10 of the passages over one such saddle each way, per second, over the number of defects in the lowest form": {"100 °C": {"r²SCAN": -22.4, "PBEsol": -24.4, "RPBE": -20.9, "spread": 3.5}, "300 °C": {"r²SCAN": -10.0, "PBEsol": -11.3, "RPBE": -9.0, "spread": 2.3}, "400 °C": {"r²SCAN": -6.5, "PBEsol": -7.6, "RPBE": -5.7, "spread": 1.9}}}, "log10 of the defect's own diffusion coefficient at 300 °C, in cm²/s": {"r²SCAN": -24.8, "PBEsol": -26.1, "RPBE": -23.8}, "log10 of δD, in cm³/s": {"100 °C": {"r²SCAN": -53.0, "PBEsol": -57.3, "RPBE": -50.6, "spread": 6.7}, "300 °C": {"r²SCAN": -37.7, "PBEsol": -40.5, "RPBE": -36.2, "spread": 4.3}, "400 °C": {"r²SCAN": -33.5, "PBEsol": -35.9, "RPBE": -32.2, "spread": 3.7}}, "limiting saddle, in r²SCAN": {"moving atoms": [{"element": "Y", "off the straight line": 0.78, "neighbours": {"Si": "2 at 2.72", "Y": "1 at 3.58"}, "Bader charge": 1.14, "moment": 0.7}], "structure": {"elements, in order": "Si8Y8Si24Y23", "positions": [[0.9602, 0.0, 7.1848], [4.8009, -4.285, 7.1848], [4.8009, 0.0, 7.1848], [4.8009, 4.285, 7.1848], [8.6416, -4.285, 7.1848], [8.6416, 0.0, 7.1848], [8.6416, 4.285, 7.1848], [12.4824, 0.0, 7.1848], [2.8805, 2.1425, 6.5], [6.7213, -2.1425, 6.5], [6.7213, 2.1425, 6.5], [6.7213, 6.4275, 6.5], [10.562, -2.1425, 6.5], [10.562, 2.1425, 6.5], [2.8805, -2.1425, 6.5], [6.7213, -6.4275, 6.5], [2.8806, 0.0, 8.7763], [8.623, -6.3871, 12.4156], [2.8805, 2.2471, 13.8785], [6.7213, -4.285, 8.746], [4.8196, -2.183, 12.4156], [6.7113, -2.1256, 14.007], [6.7179, 0.0, 8.7629], [4.8195, 2.183, 12.4157], [6.7112, 2.1255, 14.007], [6.7213, 4.285, 8.746], [12.4922, -2.1381, 12.4327], [6.7313, 6.4444, 14.007], [10.562, -4.2828, 8.7491], [8.6318, -2.1381, 12.4328], [10.562, -2.1217, 14.0358], [10.562, 0.0, 8.7529], [8.6318, 2.1381, 12.4328], [10.562, 2.1217, 14.0358], [10.562, 4.2829, 8.7491], [8.623, 6.3871, 12.4157], [2.8806, -2.2471, 13.8784], [14.4061, 0.0, 8.7629], [12.4922, 2.1381, 12.4328], [6.7313, -6.4444, 14.007], [8.6448, -6.4301, 9.4332], [2.8806, 0.0, 11.8275], [4.7977, -2.1399, 9.4332], [6.7213, -4.285, 11.7238], [4.8191, -4.3357, 14.6198], [4.7977, 2.1399, 9.4332], [6.6936, 0.0, 11.8068], [2.8805, 0.0, 15.4071], [12.4884, -2.1337, 9.4213], [6.7213, 4.285, 11.7238], [4.8191, 4.3357, 14.6198], [8.6356, -2.1337, 9.4213], [10.562, -4.2598, 11.7255], [8.6235, -4.2343, 14.6197], [8.6356, 2.1337, 9.4213], [10.562, 0.0, 11.7464], [8.6079, 0.0, 14.6392], [8.6448, 6.4301, 9.4332], [10.562, 4.2598, 11.7255], [8.6234, 4.2343, 14.6197], [12.4884, 2.1337, 9.4213], [14.4304, 0.0, 11.8068], [12.5161, 0.0, 14.6392]]}}}, "across [001]": {"the hops in one period of r²SCAN's route, each in some orientation and sense": [2], "limiting hop": {"r²SCAN": 2, "PBEsol": 2, "RPBE": 2}, "migration barrier, eV": {"r²SCAN": 2.71, "PBEsol": 2.87, "RPBE": 2.62, "spread": "0.25 eV, or 9% of their mean size"}, "activation energy, with its formation, eV": {"r²SCAN": 3.31, "PBEsol": 3.62, "RPBE": 3.15, "spread": "0.47 eV, or 14% of their mean size"}, "rates": {"r²SCAN unstable mode, i THz": 2.1, "r²SCAN Vineyard prefactor from form 1, in the fixed cell, THz": 20.0, "log10 of the passages over one such saddle each way, per second, over the number of defects in the lowest form": {"100 °C": {"r²SCAN": -23.3, "PBEsol": -25.4, "RPBE": -22.0, "spread": 3.4}, "300 °C": {"r²SCAN": -10.6, "PBEsol": -11.9, "RPBE": -9.7, "spread": 2.2}, "400 °C": {"r²SCAN": -7.0, "PBEsol": -8.2, "RPBE": -6.3, "spread": 1.9}}}, "log10 of the defect's own diffusion coefficient at 300 °C, in cm²/s": {"r²SCAN": -25.3, "PBEsol": -26.7, "RPBE": -24.4}, "log10 of δD, in cm³/s": {"100 °C": {"r²SCAN": -53.8, "PBEsol": -58.2, "RPBE": -51.7, "spread": 6.5}, "300 °C": {"r²SCAN": -38.2, "PBEsol": -41.1, "RPBE": -36.8, "spread": 4.3}, "400 °C": {"r²SCAN": -33.9, "PBEsol": -36.3, "RPBE": -32.7, "spread": 3.6}}, "limiting saddle, in r²SCAN": {"moving atoms": [{"element": "Y", "off the straight line": 0.76, "neighbours": {"Si": "2 at 2.62, 1 at 2.97"}, "Bader charge": 1.12, "moment": 0.68}], "structure": {"elements, in order": "Si8Y8Si24Y23", "positions": [[0.9602, 0.0, 7.1848], [4.8009, -4.285, 7.1848], [4.8009, 0.0, 7.1848], [4.8009, 4.285, 7.1848], [8.6416, -4.285, 7.1848], [8.6416, 0.0, 7.1848], [8.6416, 4.285, 7.1848], [12.4824, 0.0, 7.1848], [2.8805, 2.1425, 6.5], [6.7213, -2.1425, 6.5], [6.7213, 2.1425, 6.5], [6.7213, 6.4275, 6.5], [10.562, -2.1425, 6.5], [10.562, 2.1425, 6.5], [2.8805, -2.1425, 6.5], [6.7213, -6.4275, 6.5], [2.8802, 0.0012, 8.7662], [8.6417, -6.4275, 12.4079], [3.093, 2.1425, 13.8557], [6.7217, -4.2862, 8.7661], [4.801, -2.1425, 12.4226], [6.7027, -2.1622, 14.0086], [6.7246, -0.0051, 8.7471], [4.8776, 2.1425, 12.3353], [6.7296, 2.1425, 14.0169], [6.7246, 4.2901, 8.7471], [12.4824, -2.1425, 12.4226], [6.7027, 6.4472, 14.0086], [10.5616, -4.2862, 8.7662], [8.6417, -2.1382, 12.4908], [10.5808, -2.1621, 14.0086], [10.5587, -0.0051, 8.747], [8.6417, 2.1425, 12.4291], [10.5538, 2.1425, 14.0169], [10.5587, 4.2901, 8.7471], [8.6417, 6.4232, 12.4908], [2.8993, -2.1228, 14.0086], [14.4032, 0.0012, 8.7662], [12.4059, 2.1425, 12.3353], [6.509, -6.4275, 13.8556], [8.6417, -6.4275, 9.4589], [2.8591, -0.0051, 11.7997], [4.8009, -2.1425, 9.4217], [6.7428, -4.2799, 11.7997], [4.7805, -4.2666, 14.6382], [4.8094, 2.1425, 9.3974], [6.7474, -0.0142, 11.7303], [4.8214, -0.0184, 14.6382], [12.4824, -2.1425, 9.4217], [6.7474, 4.2992, 11.7303], [4.8215, 4.3034, 14.6382], [8.6417, -2.1494, 9.443], [10.5406, -4.2799, 11.7997], [8.6417, -6.4275, 15.3773], [8.6417, 2.1425, 9.4182], [10.5361, -0.0142, 11.7303], [8.6417, 0.0365, 14.6204], [8.6417, 6.4344, 9.443], [10.5361, 4.2992, 11.7303], [8.6417, 4.2485, 14.6204], [12.4739, 2.1425, 9.3973], [14.4243, -0.0051, 11.7996], [12.462, -0.0184, 14.6383]]}}}}, "for reference, copper's vacancy on (111), calculated alike": {"migration barrier, eV": {"r²SCAN": 0.74, "RPBE": 0.63}, "activation energy, with its formation, eV": {"r²SCAN": 1.61, "PBEsol": 1.68, "RPBE": 1.35}}, "doubts": ["Some of these results are doubtful; see the notes after them."], "notes_on_the_results": {"doubts": ["The search found other magnetic states, lower by up to 0.10 eV in r²SCAN and 0.04 eV in RPBE. Their energies are used, but their structures weren't relaxed again. r²SCAN tends to overstate metals' magnetism.", "In r²SCAN the Si adatom on (010) forms for under 0.15 eV, so in equilibrium this face wouldn't stay as it was cut."]}, "run_times": ["r²SCAN relaxation of the crystal, and its stresses in each functional, in the DFT code (4 atoms): 77 s on 16 vCPUs (AMD EPYC).", "r²SCAN relaxation of the clean face in the DFT code (8 atoms): 6 s on 16 vCPUs (AMD EPYC).", "r²SCAN relaxation, 2 runs (63 to 64 atoms): 8 to 9 s each on one H100.", "r²SCAN single point, with a search for lower electronic states, in the DFT code (64 atoms): 216 s on 16 vCPUs (Intel Xeon).", "PBEsol single point, with a search for lower electronic states, in the DFT code, 4 runs (63 to 64 atoms): 12 to 19 s each on one H100.", "RPBE single point, with a search for lower electronic states, in the DFT code, 4 runs (63 to 64 atoms): 17 to 23 s each on one H100.", "r²SCAN vibrations in the DFT code (64 atoms): 24 s on one H100.", "search for forms and paths on a learned potential, 2 runs (63 atoms): 224 to 319 s each on 16 vCPUs (AMD EPYC, Intel Xeon).", "r²SCAN single points on proposed structures in the DFT code, 2 runs (63 atoms): 10 to 11 s each on one H100.", "r²SCAN climbing-image elastic band in the DFT code, 2 runs (63 atoms): 23 s each on one H100.", "r²SCAN single point, with a search for lower electronic states, in the DFT code, 3 runs (63 atoms): 15 to 26 s each on one H100.", "r²SCAN vibrations, for some of the atoms, in the DFT code, 6 runs (63 atoms): 39 to 49 s each on one H100."]}